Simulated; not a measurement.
{"guest": "S", "face": "Al₃Ti(110)", "about": "S in place of Al, from the face inwards. That bears on whether it gathers at the face of a growing film of Al3Ti, or is buried in it. The face was cut from the crystal with a = 3.83, c = 8.61 Å, with Al outermost.", "method": "Plane-wave PAW DFT in VASP 6.6.1, with its usual datasets at 450 eV. rev-vdW-DF2 made the structures, from the proposals of the learned potential PET-MAD. RPBE, BEEF-vdW and r²SCAN+rVV10 are single points on those, with all lengths scaled to each one's own lattice. The face is an ideal one, in a small cell with no other defect, and energies are electronic unless they say otherwise. The slab is Al42Ti12, 10.8 Å thick with its lowest 18 atoms held, in a cell of 0.70 nm² by 24.3 Å. Its k-mesh is 3×3 for structures and 4×4 shifted for energies, which are extrapolated from a Gaussian smearing of 0.2 eV, and have a dipole correction. The slab's runs have no spin, and each state was tested for a magnet from one start in rev-vdW-DF2. Against rev-vdW-DF2's, lengths are +1.0% in RPBE, +0.1% in BEEF-vdW, -0.4% in r²SCAN+rVV10. The guest is counted from H2S less H2, in the gas, and the atom that it replaces from solid Al, which needn't be in equilibrium with this compound.", "search": "One Al atom was replaced in each of 4 of its planes, which belong to 2 unlike sublattices. Energies are compared within each. At each site, PET-MAD relaxed 32 starts up to 1.5 Å off the site, and DFT the lowest one or two that stayed within 2.4 Å of it and left the other atoms on theirs. Any structure in which whole planes of the film had slid was set aside, even if lower, since these values are for the unfaulted film. The guest may be lower between the atoms, on top of the face, or where a neighbour has filled the site, none of which is sought here, and nor is any barrier.", "known_errors": ["Our check against measurements, mostly quoted ones, had only lone atoms in pure metals, with no halogen and only two on a lattice site. It added the interstitials' zero-point energies. For the deepest H's energy against the enthalpy of solution in the bulk, in 14 cases (H), rev-vdW-DF2 was off by a mean 0.11 eV (24% of their mean size), and by 21% in the changes between them, which met our mark. The first figure is 42% in RPBE, 52% in BEEF-vdW and 23% in r²SCAN+rVV10. For the face's state against the deepest, beside the enthalpy of segregation, in 15 cases (C, S, Si and H), rev-vdW-DF2 was off by a mean 0.29 eV (23% of their mean size), and by 56% in the changes between them, which missed our mark. The first figure is 25% in RPBE, 25% in BEEF-vdW and 30% in r²SCAN+rVV10. Those on a lattice site were off by 0.70 eV (50%) and 0.75 eV (79%), against measurements that we had marked beforehand as weak.", "In random samples, the differences between a case's states and tops moved by a mean 0.01 eV (1% of their mean size) and at most 0.10 eV, in 174 cases, with two more k-points each way in rev-vdW-DF2. Lone atoms' formation energies then moved by a mean 0.01 eV (1% of their mean size) and at most 0.14 eV, in 171 cases. The Bader charges' grid wasn't tested.", "Our DFT code, a second code with its own datasets, differed on the energies between states and tops by a mean 0.02 eV (1% of their mean size) and at most 0.14 eV, in 122 cases, and in r²SCAN+rVV10 by a mean 0.02 eV (1% of their mean size) and at most 0.15 eV, in 122 cases. It didn't repeat the formation energies.", "On lattice sites, a larger slab moved those differences in rev-vdW-DF2 by a mean 0.11 eV (13% of their mean size) and at most 0.53 eV, in 18 cases, and the formation energies by a mean 0.09 eV (5% of their mean size) and at most 0.59 eV, in 20 cases.", "Between the atoms, a larger slab moved those differences in rev-vdW-DF2 by a mean 0.08 eV (4% of their mean size) and at most 0.37 eV, in 9 cases, and the formation energies by a mean 0.05 eV (4% of their mean size) and at most 0.20 eV, in 9 cases.", "With three times the starts, on the same potential, 1 of 119 states and 1 of 15 tops were new or over 0.05 eV lower."], "sites": [{"site_under_the_outermost_atoms_Å": 0.0, "sublattice": "A", "the_guest_lies": "in the site", "formation_energy_eV": {"rev-vdW-DF2": -1.22, "RPBE": -0.63, "BEEF-vdW": -0.98, "r²SCAN+rVV10": -1.09, "range": "0.59 eV, 60% of their mean size", "signs": "agree"}, "energy_over_that_at_5.4_Å_eV": {"rev-vdW-DF2": -1.17, "RPBE": -1.36, "BEEF-vdW": -1.37, "r²SCAN+rVV10": -1.4, "range": "0.23 eV, 17% of their mean size", "signs": "agree"}, "in_rev-vdW-DF2": {"move_off_the_site_Å": 0.26, "height_over_the_clean_face's_outermost_atoms_Å": -0.26, "nearest_neighbours_Å": {"Al": [2.44, 2.77, 2.79, 2.79, 2.79], "Ti": [2.65, 2.66]}, "bader_charge_e": -1.45, "largest_move_of_a_film_atom_Å": 0.11, "it_and_its_neighbours_Å": "S 0.00 0.00 -0.26; Al 0.00 0.00 -2.70; Ti 0.18 2.46 -1.24; Ti -0.20 -2.46 -1.24; Al 2.47 1.24 -0.07; Al 2.28 -1.33 -1.16; Al -2.49 -1.25 -0.07; Al -2.29 1.32 -1.16"}}, {"site_under_the_outermost_atoms_Å": 1.1, "sublattice": "B", "the_guest_lies": "in the site", "formation_energy_eV": {"rev-vdW-DF2": -0.53, "RPBE": 0.21, "BEEF-vdW": -0.17, "r²SCAN+rVV10": -0.21, "range": "0.74 eV, 264% of their mean size", "signs": "differ"}, "energy_over_that_at_4.0_Å_eV": {"rev-vdW-DF2": 0.13, "RPBE": 0.11, "BEEF-vdW": 0.04, "r²SCAN+rVV10": 0.16, "range": "0.12 eV, 109% of their mean size", "signs": "agree"}, "in_rev-vdW-DF2": {"move_off_the_site_Å": 0.12, "height_over_the_clean_face's_outermost_atoms_Å": -0.98, "nearest_neighbours_Å": {"Ti": [2.53, 2.53, 2.83], "Al": [2.82, 2.82, 2.82, 2.82]}, "bader_charge_e": -1.33, "largest_move_of_a_film_atom_Å": 0.21, "it_and_its_neighbours_Å": "S 0.00 0.00 -0.98; Ti 2.22 1.18 -1.25; Ti -2.22 -1.18 -1.25; Al -2.26 1.38 -0.01; Al -0.13 -2.64 -0.01; Al 0.13 2.64 -0.01; Al 2.26 -1.38 -0.01; Ti 0.00 0.00 -3.81"}}, {"site_under_the_outermost_atoms_Å": 4.0, "sublattice": "B", "the_guest_lies": "in the site", "formation_energy_eV": {"rev-vdW-DF2": -0.66, "RPBE": 0.1, "BEEF-vdW": -0.21, "r²SCAN+rVV10": -0.37, "range": "0.76 eV, 227% of their mean size", "signs": "differ"}, "in_rev-vdW-DF2": {"move_off_the_site_Å": 0.02, "height_over_the_clean_face's_outermost_atoms_Å": -3.98, "nearest_neighbours_Å": {"Ti": [2.42, 2.44, 2.48, 2.48]}, "bader_charge_e": -1.38, "largest_move_of_a_film_atom_Å": 0.32, "it_and_its_neighbours_Å": "S 0.00 0.00 -3.98; Ti 0.00 0.00 -1.57; Ti 0.00 0.00 -6.42; Ti 2.19 1.16 -4.03; Ti -2.19 -1.16 -4.03"}}, {"site_under_the_outermost_atoms_Å": 5.4, "sublattice": "A", "the_guest_lies": "in the site", "formation_energy_eV": {"rev-vdW-DF2": -0.05, "RPBE": 0.74, "BEEF-vdW": 0.39, "r²SCAN+rVV10": 0.31, "range": "0.79 eV, 212% of their mean size", "signs": "differ"}, "in_rev-vdW-DF2": {"move_off_the_site_Å": 0.0, "height_over_the_clean_face's_outermost_atoms_Å": -5.35, "nearest_neighbours_Å": {"Al": [2.73, 2.74, 2.74, 2.74, 3.02, 3.02, 3.03, 3.03], "Ti": [2.75, 2.75, 2.76, 2.76]}, "bader_charge_e": -1.41, "largest_move_of_a_film_atom_Å": 0.14, "it_and_its_neighbours_Å": "S 0.00 0.00 -5.35; Al 0.00 0.00 -8.08; Al 0.00 0.00 -2.62; Al 2.42 1.28 -5.36; Al -2.42 -1.28 -5.36; Ti -2.12 1.24 -6.60; Ti 2.12 -1.24 -6.60; Ti -0.17 -2.45 -4.08; Ti 0.17 2.45 -4.08; Al -0.18 -2.66 -6.77; Al 0.19 2.66 -6.77; Al 2.30 -1.34 -3.91; Al -2.31 1.34 -3.91"}}], "doubts": ["Some of these results are doubtful; see the notes after them."], "notes_on_the_results": {"doubts": ["The state at 5.4 Å wasn't fully relaxed, and has a force of 0.06 eV/Å."]}, "run_times": ["rev-vdW-DF2 single points on a crystal at several volumes in VASP, 2 runs (1 to 4 atoms): 364 to 546 s each on 16 vCPUs (AMD EPYC).", "RPBE single points on a crystal at several volumes in VASP, 2 runs (1 to 4 atoms): 19 to 60 s each on 16 vCPUs (AMD EPYC).", "BEEF-vdW single points on a crystal at several volumes in VASP, 2 runs (1 to 4 atoms): 347 to 553 s each on 16 vCPUs (AMD EPYC).", "r²SCAN+rVV10 single points on a crystal at several volumes in VASP, 2 runs (1 to 4 atoms): 100 to 242 s each on 16 vCPUs (AMD EPYC).", "a search with the learned potential PET-MAD, 5 runs (54 atoms): 29 to 71 s each on 16 vCPUs (AMD EPYC, Intel Xeon).", "rev-vdW-DF2 relaxation of a slab in VASP, with the learned potential PET-MAD choosing the steps, 7 runs (54 atoms): 363 to 3,458 s each on 16 vCPUs (AMD EPYC).", "rev-vdW-DF2 single point on a slab in VASP, with Bader's charges by critic2, 5 runs (54 atoms): 482 to 1,061 s each on 16 vCPUs (AMD EPYC, Intel Xeon).", "RPBE, BEEF-vdW and r²SCAN+rVV10 single points on a slab in VASP, 5 runs (54 atoms): 1,996 to 2,894 s each on 16 vCPUs (AMD EPYC, Intel Xeon).", "rev-vdW-DF2 test for spin in VASP, 5 runs (54 atoms): 953 to 2,540 s each on 16 vCPUs (AMD EPYC, Intel Xeon).", "rev-vdW-DF2 relaxation of a molecule, and its single points in four functionals, in VASP, 2 runs (2 to 3 atoms): 132 to 206 s each on 16 vCPUs (AMD EPYC)."]}